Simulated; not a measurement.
{"material": "amorphous Sb₄₄S₅₆", "family": "selector and phase-change alloys", "design": {"base": "S", "second": "Sb", "second_percent": 44, "third": null, "third_percent": 0, "fourth": null, "fourth_percent": 0}, "nominal_atomic_percent": {"S": 56.0, "Sb": 44.0}, "method": "One cell of this glass, which learned potentials quenched from the melt and DFT then relaxed. One cell's values scatter about the glass's. The melts were cooled under a load, which was chosen to bring six trial glasses near their measured densities. So fast a quench leaves more disorder than a real glass has, and the composition may really crystallise or unmix. VASP then calculated the cells in r²SCAN+rVV10 at one k-point, without spin. A cell counts as relaxed if no force is over 0.15 eV/Å. A learned potential proposes how the ions follow a strain or a field, and directions in which it slides are pinned. That can leave one cell's modulus a fifth too high. The moduli are Voigt's averages, an upper bound. Neighbours are counted within 0.4 Å of the sum of their covalent radii but not across four-membered rings, and their means are over the atoms. The mean bond length averages each kind of bond's median. The formation energy is from the elements' crystals and molecules, whose runs had their own cutoff and k-meshes, with no correction. The electrons' responses are plain r²SCAN's. The spectrum is of independent electrons on a finer mesh, with the empty bands raised by HSE06's shift. Tauc's line is fitted where α is 100,000 to 400,000 per cm. The index is at 1550 nm, from that spectrum alone. The index leaves out the defects' absorption, below the Tauc gap or under 0.25 eV in r²SCAN. A nearly gapless cell's index can be a fifth from the others'.", "check_against_measurements": {"summary": "Against measurements on chalcogenide films and glasses, this method's mean error, and its root-mean-square error in a change, were: density 3% low and 4% (32 cases, and 1 with no value); Young's modulus 14% low and 20% (32 cases); index 7% high and 11% (18 cases); dielectric constant κ 4% high and 24% (8 cases, and 2 with no value); Tauc gap 22% low and 29% (27 cases). Over amorphous materials of all sorts, they were 1% high and 2% for 50 bond lengths, and 1% high and 13% for 53 coordination numbers. Between like materials the Tauc gap did no better than predicting no change. There were too few cases to judge dielectric constant κ. No formation energy or thermal conductivity was compared.", "properties": {"density": {"bar": "met", "least_change_taken_as_resolved": "10%"}, "Young's modulus": {"bar": "missed, with an error in a change of 20%, against a bar of 13% and 44% for predicting no change", "least_change_taken_as_resolved": "22%"}, "refractive index": {"bar": "missed, with an error in a change of 11%, against a bar of 3.5% and 22% for predicting no change", "least_change_taken_as_resolved": "13%"}, "mean bond length": {"bar": "missed, with an error in a change of 2.7% among films, against a bar of 2% and 22% for predicting no change", "least_change_taken_as_resolved": "4%"}, "mean coordination number": {"bar": "missed, with an error in a change of 13% (15% among films), against a bar of 10% and 69% for predicting no change", "least_change_taken_as_resolved": "17%"}}, "failed": {"Tauc gap, between like materials": "an error in a change of 29%, against a bar of 9% and 24% for predicting no change"}}, "atoms_in_the_cell": {"S": 56, "Sb": 44}, "density_g_per_cm3": 4.199, "youngs_modulus_gpa": 19.287, "mean_coordination": 2.5, "mean_bond_length_angstrom": 2.531, "formation_energy_ev_per_atom": -0.166, "refractive_index": 2.991, "tauc_gap_ev": 1.339, "bulk_modulus_gpa": 15.097, "shear_modulus_gpa": 7.493, "hse06_gap_between_levels_at_gamma_ev": 0.546, "failures": ["It gave no response to a field. Its gap in r²SCAN is under 0.25 eV, which is too narrow for a finite field."], "structure_from_the_learned_potential": {"cubic_cell_side_angstrom": 14.079, "positions_angstrom": {"S": [[3.103, 12.782, 10.909], [5.169, 12.699, 0.159], [9.793, 3.418, 0.15], [3.076, 3.798, 5.595], [4.794, 11.675, 6.246], [12.898, 14.007, 7.076], [10.364, 13.101, 4.25], [11.732, 12.187, 13.312], [13.868, 6.243, 10.092], [8.445, 1.724, 5.868], [6.797, 2.076, 12.833], [11.35, 12.134, 9.209], [7.404, 7.703, 1.919], [4.618, 9.019, 4.261], [7.268, 0.528, 2.506], [2.227, 11.599, 3.285], [3.012, 3.632, 2.306], [6.573, 6.354, 5.266], [13.342, 10.571, 5.52], [0.478, 5.716, 3.734], [4.323, 0.425, 4.364], [11.262, 8.622, 10.054], [4.342, 6.623, 7.615], [12.985, 8.436, 13.113], [12.273, 1.014, 1.311], [7.964, 10.779, 8.794], [7.687, 5.205, 11.183], [4.716, 7.089, 11.23], [13.435, 9.477, 2.375], [8.765, 13.545, 10.961], [0.97, 13.64, 13.227], [8.673, 4.548, 3.229], [7.413, 2.414, 9.136], [7.702, 11.112, 2.238], [9.374, 7.165, 13.213], [11.292, 6.87, 2.047], [7.963, 9.883, 5.215], [12.487, 2.212, 4.483], [3.248, 2.005, 13.224], [10.749, 4.681, 9.277], [4.351, 9.856, 9.451], [12.723, 4.799, 13.776], [0.534, 10.62, 9.679], [8.898, 7.407, 7.63], [13.731, 3.752, 7.373], [2.616, 7.988, 1.803], [7.624, 10.188, 13.101], [2.013, 5.336, 13.066], [2.591, 3.916, 9.225], [2.173, 9.407, 6.931], [3.009, 10.028, 13.028], [4.262, 1.037, 7.804], [0.954, 0.77, 9.453], [11.127, 5.211, 5.384], [12.057, 1.206, 11.7], [1.469, 0.662, 2.356]], "Sb": [[4.491, 8.724, 0.395], [2.401, 6.14, 5.387], [13.791, 13.142, 1.126], [10.975, 4.348, 2.185], [5.122, 11.028, 2.268], [4.213, 4.286, 13.37], [11.824, 8.792, 4.132], [3.249, 1.57, 9.997], [4.75, 11.262, 11.834], [7.159, 6.18, 13.541], [11.225, 6.935, 8.252], [13.963, 9.304, 7.695], [0.708, 3.235, 13.155], [8.201, 13.497, 6.944], [13.202, 6.597, 5.574], [4.342, 6.736, 3.259], [11.383, 3.033, 6.548], [9.49, 9.764, 7.131], [7.401, 3.524, 0.787], [0.789, 1.434, 7.096], [5.23, 4.749, 10.659], [6.359, 0.177, 9.075], [13.595, 6.898, 0.888], [2.624, 11.492, 8.677], [0.616, 3.016, 1.966], [10.669, 0.427, 13.557], [8.527, 2.821, 11.312], [9.595, 11.128, 10.657], [13.106, 3.972, 9.839], [13.296, 13.113, 11.532], [3.814, 1.437, 1.568], [8.6, 6.908, 3.982], [6.043, 8.629, 6.257], [6.275, 12.965, 4.334], [11.886, 6.774, 11.735], [7.637, 12.455, 0.186], [9.134, 9.074, 0.703], [12.673, 13.837, 4.588], [2.851, 12.836, 5.436], [10.16, 0.208, 9.003], [3.082, 7.685, 9.491], [1.249, 9.467, 4.05], [9.323, 1.234, 3.619], [4.483, 4.036, 7.608]]}}, "structure_relaxed_by_dft": {"cubic_cell_side_angstrom": 14.142, "positions_angstrom": {"S": [[3.119, 12.842, 10.856], [5.425, 12.829, 14.126], [9.864, 3.415, 14.097], [3.009, 3.832, 5.706], [4.812, 11.648, 6.287], [13.026, 14.044, 7.275], [10.423, 13.215, 4.524], [11.689, 12.31, 13.444], [13.768, 6.33, 10.042], [8.425, 1.734, 5.979], [6.76, 2.096, 12.767], [11.324, 12.149, 9.176], [7.428, 7.699, 1.964], [4.679, 9.099, 4.021], [7.466, 0.508, 2.587], [2.367, 11.572, 2.961], [3.115, 3.743, 2.24], [6.493, 6.414, 5.229], [12.945, 10.662, 5.97], [0.663, 5.968, 3.773], [4.29, 0.343, 4.446], [11.088, 8.561, 10.057], [4.508, 6.631, 7.738], [12.793, 8.428, 13.157], [12.255, 1.097, 1.408], [7.883, 10.735, 8.953], [7.707, 5.263, 11.285], [4.648, 7.106, 11.28], [13.47, 9.506, 2.503], [8.768, 13.588, 11.009], [0.915, 13.88, 13.381], [8.69, 4.494, 3.157], [7.583, 2.403, 9.16], [7.835, 11.179, 2.179], [9.459, 6.995, 13.455], [11.374, 6.728, 2.093], [7.931, 10.041, 5.302], [12.777, 2.132, 4.614], [3.367, 2.261, 13.265], [10.729, 4.645, 9.204], [4.277, 9.907, 9.402], [12.754, 4.733, 13.78], [0.458, 10.633, 9.664], [8.79, 7.325, 7.573], [13.833, 3.741, 7.498], [2.615, 8.032, 1.62], [7.656, 10.006, 13.141], [1.804, 5.368, 12.994], [2.672, 3.929, 9.322], [2.134, 9.485, 6.876], [3.142, 10.145, 12.977], [4.334, 1.077, 7.896], [0.976, 0.857, 9.597], [11.255, 5.128, 5.357], [12.064, 1.281, 11.861], [1.356, 0.679, 2.557]], "Sb": [[4.567, 8.852, 0.343], [2.533, 6.23, 5.548], [13.898, 13.37, 1.326], [11.005, 4.256, 2.012], [5.231, 11.286, 2.102], [4.087, 4.612, 13.473], [11.997, 8.961, 4.388], [3.313, 1.522, 10.105], [4.827, 11.363, 11.725], [7.192, 6.109, 13.649], [11.148, 6.916, 8.188], [14.012, 9.23, 7.741], [0.729, 3.14, 13.251], [8.197, 13.539, 6.978], [13.338, 6.563, 5.63], [4.669, 6.637, 3.478], [11.459, 2.984, 6.562], [9.377, 9.731, 7.283], [7.307, 3.306, 0.765], [0.802, 1.442, 7.218], [5.229, 4.765, 10.749], [6.424, 0.225, 9.169], [13.55, 6.829, 0.777], [2.514, 11.51, 8.603], [0.746, 3.017, 2.049], [10.661, 0.526, 13.736], [8.612, 2.883, 11.402], [9.647, 11.223, 10.716], [13.08, 4.024, 9.889], [13.277, 13.236, 11.765], [4.386, 1.829, 1.37], [8.617, 6.809, 3.993], [5.785, 9.217, 6.215], [6.383, 13.141, 4.366], [11.755, 6.776, 11.72], [7.846, 12.312, 0.017], [9.193, 9.012, 0.745], [12.8, 13.81, 4.783], [2.821, 12.71, 5.188], [10.179, 0.216, 9.054], [3.08, 7.702, 9.455], [1.585, 9.269, 3.571], [9.453, 1.276, 3.804], [4.52, 4.034, 7.662]]}}, "run_times": ["melt and quench on a learned NEP in LAMMPS, and an anneal on PET-MAD-S 1.6, 6 runs (100 atoms): 1,103 to 1,231 s each on 4 vCPUs (AMD EPYC).", "r²SCAN+rVV10 relaxation in VASP, 6 runs (100 atoms): 849 to 1,474 s each on 16 vCPUs (AMD EPYC).", "r²SCAN response to a field in VASP, 3 runs (100 atoms): 800 to 1,386 s each on 16 vCPUs (AMD EPYC, Intel Xeon).", "r²SCAN+rVV10 force constants in VASP, 3 runs (100 atoms): 394 to 613 s each on 16 vCPUs (AMD EPYC, Intel Xeon).", "r²SCAN+rVV10 elastic constants in VASP, 6 runs (100 atoms): 639 to 1,072 s each on 16 vCPUs (AMD EPYC, Intel Xeon).", "HSE06 levels in VASP, 4 runs (100 atoms): 125 to 227 s each on 16 vCPUs (AMD EPYC, Intel Xeon).", "r²SCAN optical spectrum in VASP, 4 runs (100 atoms): 391 to 460 s each on 16 vCPUs (AMD EPYC, Intel Xeon).", "r²SCAN response to a field in VASP, with no result: 102 s on 16 vCPUs (AMD EPYC)."]}